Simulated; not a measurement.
{"formula": "CaMgPd4Sn2", "space_group": "R-3m", "property": "relaxed structure and formation energy", "method": {"name": "r²SCAN", "program": "dft", "known_error": "On alloys and other crystals with few anions or none in our tests, it missed measured formation enthalpies by 0.05 eV per atom and volumes by 1.5% on average. Its competing phases and elements may have used any of our builds. Put on one zero, their energies agreed within 0.13 meV per atom in nine of ten, but about one magnetic run in fifty ended in another state."}, "notes": ["A learned potential took the relaxation's first steps, and DFT finished it. No distortion of lower symmetry was looked for, except any that an order of spins or orbitals brings, so the crystal may be unstable against one.", "The values with spin–orbit coupling rest on a further run, with no atom moved. All the others leave it out.", "The hull is built from a list of measured and predicted phases of these elements, in the same method. Most of those were relaxed by a learned potential and then loosely by DFT, which in a few left the potential's cell as it was.", "In our tests the cohesive energies of 22 transition metals missed by 0.4 eV per atom on average, and a compound carries its elements' errors in proportion.", "The states at the Fermi level are averaged over about 0.1 eV.", "A label such as Pd1 counts that element's sites, in the structure's order.", "Our list of phases has no other structure of this formula, so none was compared.", "r²SCAN puts grey tin, the reference for Sn, about 0.1 eV per atom too far below white tin, the metal (against the real difference in Mehl et al., arXiv:2010.07168). So a metal's formation energy can be about 0.1 eV too high for each Sn atom, as our fit to measured intermetallics also finds, with a wide scatter. That changes its energy above the hull only where elemental Sn is a competing phase."], "values": {"formation_energy_eV_per_atom": -0.693, "energy_above_hull_meV_per_atom": 28, "cohesive_energy_eV_per_atom": 4.03, "band_gap_eV": 0.0, "states_at_fermi_level_per_eV_per_atom": 0.36, "unenhanced_sommerfeld_coefficient_mJ_per_K2_per_mol_of_atoms": 0.84, "density_g_per_cm3": 8.23, "volume_Å3_per_atom": 18.34, "magnetic_order": "none", "formation_energy_with_spin_orbit_eV_per_atom": -0.687, "band_gap_with_spin_orbit_eV": 0.0, "states_at_fermi_level_with_spin_orbit_per_eV_per_atom": 0.36, "dimensions_of_bonding": 3, "is_polar": false, "nearest_neighbours_Å": {"Mg–Pd": 2.59, "Pd–Sn": 2.73, "Ca–Pd": 3.01}, "neighbours": {"Ca": "8 Pd (6 at 3.01 and 2 at 3.14 Å) and 6 Sn at 3.39 Å", "Mg": "8 Pd (2 at 2.59 and 6 at 2.79 Å) [cube]", "Pd1": "3 Mg at 2.79 Å, 4 Sn (1 at 2.81 and 3 at 2.84 Å), 1 Ca at 3.14 Å and 6 Pd (3 at 3.14 and 3 at 3.20 Å)", "Pd2": "1 Mg at 2.59 Å, 3 Sn at 2.73 Å, 3 Ca at 3.01 Å and 3 Pd at 3.14 Å", "Sn": "7 Pd (3 at 2.73, 1 at 2.81 and 3 at 2.84 Å), 3 Mg at 3.27 Å and 3 Ca at 3.39 Å"}, "lowest_mixture_of_other_formulas": [{"formula": "Mg2Pd5Sn", "space_group": "Pbam", "share_of_atoms": 0.333, "formation_energy_eV_per_atom": -0.673, "structure_is_from": "Alexandria"}, {"formula": "CaPd3Sn2", "space_group": "Pnma", "share_of_atoms": 0.25, "formation_energy_eV_per_atom": -0.701, "structure_is_by_analogy": true}, {"formula": "CaPdSn", "space_group": "Pnma", "share_of_atoms": 0.25, "formation_energy_eV_per_atom": -0.843, "structure_is_from": "the Materials Project"}, {"formula": "MgPd2Sn", "space_group": "Fm-3m", "share_of_atoms": 0.167, "formation_energy_eV_per_atom": -0.666, "structure_is_from": "the Materials Project"}], "energy_above_that_mixture_meV_per_atom": 28}, "structure": {"cell": {"a": 4.584, "c": 24.187}, "sites": [["Ca", "3a", 0, 0, 0], ["Mg", "3b", 0, 0, 0.5], ["Pd", "6c", 0, 0, 0.1296], ["Pd", "6c", 0, 0, 0.393], ["Sn", "6c", 0, 0, 0.2459]], "relaxed_in": "r²SCAN", "before_relaxation": {"source": "a calculated one from the Alexandria database", "space_group": "R-3m", "cell": {"a": 4.644, "c": 23.846}, "sites": [["Ca", "3a", 0, 0, 0], ["Mg", "3b", 0, 0, 0.5], ["Pd", "6c", 0, 0, 0.1292], ["Pd", "6c", 0, 0, 0.3897], ["Sn", "6c", 0, 0, 0.2479]]}}, "notes_on_the_results": {"notes": ["The formation energy is relative to fcc Ca, hcp Mg, fcc Pd (ferromagnetic in r²SCAN, unlike the real metal; the moments lower that metal by about 10 meV per Pd atom) and grey Sn.", "No lower state came from starting with parallel spins."]}, "run_times": {"relaxation_and_ground_state": ["The learned potential PET-MAD, first guess at the structure, which DFT may not use (8 atoms): 15 s on 4 vCPUs (AMD EPYC).", "r²SCAN single point, 5 runs (8 atoms): from 7 s (256 k-points, light settings) to 16 s (722 k-points) on 4 vCPUs (AMD EPYC), summing to 60 s.", "r²SCAN relaxation (8 atoms, 256 k-points, 6 steps): 19 s on 4 vCPUs (AMD EPYC).", "r²SCAN single point with band energies (8 atoms, 392 k-points, bands at 154 k-points): 10 s on 16 vCPUs (AMD EPYC).", "r²SCAN single point with density of states (8 atoms, 196 k-points, 1,568-point k-mesh for the density of states): 16 s on 4 vCPUs (AMD EPYC).", "r²SCAN+SOC single point with density of states (8 atoms, 196 k-points, 1,568-point k-mesh for the density of states): 29 s on 16 vCPUs (AMD EPYC).", "Together these used 18 vCPU-minutes."]}}